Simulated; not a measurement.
{"film": "amorphous In–Ga–Zn oxide (In:Ga:Zn = 1:3:2)", "defect": "two H in an oxygen vacancy", "method": "Plane-wave PAW DFT in VASP 6.6.1, with the potentials In_d, Ga_d_GW, Zn, O and H, at 450 eV, in a periodic amorphous cell of about 72 metal atoms, made self-consistent at the one k-point (¼, ¼, ¼). Each run begins with a rough one in PBEsol, which in a charged cell gives a BRMIX warning, as it starts from neutral atoms. Every run is a single point at a structure that r²SCAN relaxed in our DFT code, in a cell that a learned potential had quenched. A defect's structure is a minimum from a search about one site. It needn't be the lowest there, nor its charge the stable one. The cell has one defect for about 100 O, and a uniform background cancels any charge. Its O are matched to the perfect film's by the least movement, which also names any vacant site, and a distance from the defect is from the nearest of that site and its H. r²SCAN and LAK are meta-GGAs, and HSE06 is a screened hybrid. A quadrupole coupling, as NMR sees it, is C_Q = eQV_zz/h, where V_zz is the largest principal value in size of the electric field gradient at the nucleus, with the atoms at rest and no spin. η is that tensor's asymmetry, from 0 to 1, and near 1 the sign of C_Q means little. Q is 2.85783 for ²H, −25.58 for ¹⁷O, 772 for ¹¹⁵In, 107 for ⁷¹Ga and 122 for ⁶⁷Zn, in mb (Pyykkö, Mol. Phys. 116, 1328, 2018), the last good to 8%. The cores are frozen, so their polarisation is left out. The atoms described are any H, any hydroxyl's O, the nearest metal to any H on metal and, where electrons are trapped, the nearby metal or pair of metals whose spheres gain most s electrons in r²SCAN. Beside an H, those must also match the metals that hold the electrons in our DFT code. If that leaves no O or no metal, the most changed one is added, which is that within 4 Å whose 1s level the defect moves most, up or down. In, Ga and Zn count as bonded to O within 2.65, 2.35 and 2.5 Å, and to H within 2.45, 2.2 and 2.25, and H to O within 1.3.", "film's_making": "The film is modelled by 8 cubic, periodic and stoichiometric cells of 168 atoms, with no surface and no hydrogen of their own. A learned potential cooled each from a melt, at 10 K/ps from 1,900 to 700 K, at no pressure. r²SCAN relaxed the cells to zero pressure, though a cube keeps a shear stress of about 1 GPa, and aged them: it put a vacancy (neutral, and +2) or a proton at each O, or a hydride beside each metal atom, relaxed, undid that and relaxed again, and kept any form that was over 0.04 eV lower with no O–O or metal–metal bond. A wider search can still find lower ones. A sputtered or ALD film isn't made so, and its structure may differ.", "known_errors": "Against PySCF's r²SCAN with all electrons in 11 small molecules, the gradients at In, Ga and Zn were on average 10 to 12% too small with the usual potentials, and 2 to 4% with semicore ones, which free the next s and p shells. With either they were about 4% too small at O, and 3% too large at H. In four cells of amorphous InGaZnO₄, semicore potentials raised In's by 10%, Ga's by 9% and Zn's by 4%. No value here is corrected for that. In five defects' cells with the usual potentials, a cutoff of 600 eV or four k-points moved an element's in r²SCAN by under 1% on average. No larger cell was tried, and no second code has repeated a film.", "lab_check": "Against seven measured couplings of Zn, Ga and O in crystalline oxides and hydroxides, r²SCAN's median miss was 20%, which misses our bar of 15%, LAK's 20% and HSE06's 18%. r²SCAN's were 20 to 26% too small at three Ga, 43% at the one Zn, and up to 17% too large at three O. With semicore potentials, which we tried afterwards, its median miss was 18%. We found none at In or H, or in a film.", "series": "Quadrupole couplings: pairs of H in oxygen vacancies in amorphous In–Ga–Zn oxide (In:Ga:Zn = 1:3:2)", "cell": {"name": "cell 7, site 104", "atoms_with_no_defect": "In12 Ga36 Zn24 O96", "side_Å": 12.93, "film's_density_g/cm³": 5.48}, "charge": "0", "hydrogen_is": "two H on metals", "metals_about_the_vacant_site_in_the_perfect_film": "Ga2Zn", "atoms_within_4_Å_of_the_defect_or_described_below,_by_their_numbers_in_this_cell,_xyz_in_Å": "the vacant site: -0.05 -0.95 -0.09; H 167: 0.00 0.00 0.00; H 168: -0.26 -2.11 0.78; Ga 37: 0.89 0.19 -1.27; Ga 32: 1.37 -1.97 0.82; Zn 56: -1.84 -1.49 0.99; O 72: 1.56 -3.82 0.58; O 137: 2.41 -1.26 -0.50; Ga 42: -1.09 1.48 1.76; O 76: -0.48 1.27 -2.19; O 161: -2.60 -0.49 -0.45; Ga 13: -2.07 1.04 -1.31; O 116: -2.79 -3.09 1.35; O 108: 0.68 1.79 2.02; O 128: -1.81 2.18 0.16; O 166: 1.04 -0.96 -2.72; O 91: 1.92 -1.03 2.26; O 121: 2.41 1.19 -1.03; O 103: -1.74 -0.14 2.41; Ga 46: -1.99 -4.57 0.74; O 96: -1.12 -4.48 -0.89; Ga 43: 0.68 -4.63 -0.86; Zn 65: 0.86 -4.69 2.24; Zn 66: 2.37 0.92 2.12; O 156: -0.95 -5.26 2.16; Zn 53: 2.44 -2.18 -2.32; Ga 15: 3.90 0.03 -0.35; Ga 26: -1.88 -0.72 4.17", "nuclei": [{"nucleus": "²H of atom 167", "is": "an H on metal", "neighbours_(and_how_many_O_each_metal_has)": "Ga at 1.56 Å (4 O); nearest O at 2.57 and 2.69 Å; H at 2.27 Å", "C_Q_MHz": {"r²SCAN": 0.075, "LAK": 0.078, "HSE06": 0.076}, "η": {"r²SCAN": 0.15, "LAK": 0.16, "HSE06": 0.15}}, {"nucleus": "²H of atom 168", "is": "an H on metal", "neighbours_(and_how_many_O_each_metal_has)": "Ga at 1.63 Å (3 O), Zn at 1.71 Å (3 O); nearest O at 2.50 and 2.77 Å; H at 2.27 Å", "C_Q_MHz": {"r²SCAN": 0.094, "LAK": 0.097, "HSE06": 0.097}, "η": {"r²SCAN": 0.1, "LAK": 0.11, "HSE06": 0.1}}, {"nucleus": "¹⁷O of atom 121", "is": "the most changed O within 4 Å", "neighbours_(and_how_many_O_each_metal_has)": "Ga at 1.80 Å (4 O), Ga at 1.83 Å (4 O), Ga at 2.01 Å (5 O)", "from_the_defect_Å": 2.87, "in_the_perfect_film": "Ga at 1.84 Å (4 O), Ga at 1.84 Å (4 O), Ga at 2.08 Å (5 O)", "moved_from_there_Å": 0.34, "in_the_perfect_film_in_r²SCAN": {"C_Q_MHz": 5.1, "η": 0.39}, "C_Q_MHz": {"r²SCAN": 4.97, "LAK": 4.56, "HSE06": 5.2}, "η": {"r²SCAN": 0.2, "LAK": 0.21, "HSE06": 0.21}}, {"nucleus": "⁷¹Ga of atom 37", "is": "the nearest metal to an H on metal", "neighbours": "O at 1.83, 1.85, 1.97 and 2.23 Å; H at 1.56 Å; nearest metal Zn at 3.02 Å", "from_the_defect_Å": 1.56, "in_the_perfect_film": "O at 1.84, 1.84, 1.84 and 1.85 Å; nearest metal Ga at 2.85 Å", "moved_from_there_Å": 0.25, "in_the_perfect_film_in_r²SCAN": {"C_Q_MHz": 9.0, "η": 0.36}, "C_Q_MHz": {"r²SCAN": 26.3, "LAK": 26.5, "HSE06": 26.9}, "η": {"r²SCAN": 0.8, "LAK": 0.78, "HSE06": 0.78}}, {"nucleus": "⁷¹Ga of atom 32", "is": "the nearest metal to an H on metal", "neighbours": "O at 1.80, 1.83 and 1.88 Å; H at 1.63 Å; nearest metal Ga at 3.05 Å", "from_the_defect_Å": 1.63, "in_the_perfect_film": "O at 1.80, 1.83, 1.84 and 1.85 Å; nearest metal Ga at 2.85 Å", "moved_from_there_Å": 0.26, "in_the_perfect_film_in_r²SCAN": {"C_Q_MHz": -9.0, "η": 0.66}, "C_Q_MHz": {"r²SCAN": 24.8, "LAK": 24.7, "HSE06": 25.2}, "η": {"r²SCAN": 0.36, "LAK": 0.36, "HSE06": 0.37}}], "other_atoms_within_4_Å": {"columns": "the atom (and its neighbours), its distance from the defect in Å, C_Q in MHz in the perfect film in r²SCAN, the same here in r²SCAN, LAK and HSE06, and η here in r²SCAN", "rows": ["Zn 56 (3 O and 1 H, was 4 O) 1.71 -15.4 19.9 19.8 20.0 0.71", "O 72 (Ga2Zn) 2.50 5.12 -3.37 -3.26 -3.50 0.81", "O 137 (Ga3Zn, was Ga2Zn) 2.51 4.09 -4.29 -4.15 -4.41 0.64", "Ga 42 (4 O) 2.55 10.5 -8.7 8.9 -9.1 1.00", "O 76 (Ga3) 2.57 5.54 5.45 5.04 5.66 0.51", "O 161 (InGaZn) 2.62 4.98 4.83 4.39 5.08 0.26", "Ga 13 (4 O) 2.67 17.1 17.5 17.3 18.1 0.67", "O 116 (GaZn2) 2.77 5.26 5.24 4.71 5.45 0.16", "O 108 (InGaZn) 2.78 4.69 4.67 4.25 4.90 0.75", "O 128 (Ga3) 2.84 6.26 6.22 5.78 6.44 0.18", "O 166 (Ga2Zn) 2.84 4.96 4.46 4.00 4.73 0.54", "O 91 (InGaZn) 2.84 5.37 5.58 5.09 5.83 0.23", "O 103 (Ga2Zn) 2.95 4.99 4.87 4.49 5.10 0.84", "Ga 46 (4 O) 3.01 -19.6 -18.4 -18.5 -19.3 0.13", "O 96 (Ga2Zn) 3.02 3.94 4.30 3.98 4.43 0.47", "Ga 43 (4 O) 3.15 -6.9 -9.0 -8.9 -9.6 0.61", "Zn 65 (4 O) 3.16 22.6 24.6 24.9 25.0 0.66", "Zn 66 (4 O) 3.31 -21.3 -17.8 -17.9 -18.3 0.31", "O 156 (Ga2Zn) 3.50 4.27 4.48 4.13 4.67 0.20", "Zn 53 (4 O) 3.56 -28.5 -32.7 -33.0 -34.1 0.53", "Ga 15 (5 O) 3.92 21.5 11.2 11.6 11.8 0.57", "Ga 26 (4 O) 4.00 -13.7 -13.3 -13.3 -13.8 0.82"]}, "run_times": ["r²SCAN ground state, with core levels and field gradients, in VASP, 2 runs (168 to 169 atoms): 778 to 865 s each on 16 vCPUs (AMD EPYC, Intel Xeon).", "LAK ground state, with core levels and field gradients, in VASP (169 atoms): 656 s on 16 vCPUs (Intel Xeon).", "HSE06 ground state, with core levels and field gradients, in VASP (169 atoms): 4,291 s on 16 vCPUs (AMD EPYC)."]}